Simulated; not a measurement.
{"formula": "Nb2CSe", "space_group": "P6_3/mmc", "property": "orbital make-up of the electronic states", "method": {"name": "r²SCAN, with Löwdin's projections of the states", "program": "our DFT code", "known_error": "In our tests on 61 crystals, our DFT code and VASP agreed within 0.05 eV on a centre and 1 point on a share nine times in ten, but another choice of orbitals often changes a share by 10 to 60% of itself, and typically moves a centre by 0.1 eV, or by 0.3 for an early metal's d and 0.7 for a metal's p."}, "notes": ["Our DFT code projects the states on free atoms' orbitals, made orthogonal by Löwdin's method, and our own script averages over energy, so counts and shares are approximate.", "A shell's centre is the mean energy of the middle 80% of its filled states, over all its element's atoms, and its marks are the means around their 10% and 90% points. Its count includes its share of the bonds, so a formally empty shell has one too.", "Energies are from the Fermi level, and states are counted down to −17 eV. A shell may have gaps between its marks, so its centre is a mean and needn't be a level. Weight in a distant band can pull a mark far out, and the centre too.", "Densities of states are of both spins, and are converged to about 5%, except beside narrow peaks and in dips. Those at the Fermi level are averaged over about 0.1 eV, so beside a steep edge they take in its tail.", "The rest of the states lies in shells that aren't named, such as most elements' outer s, or in no orbital, as between the atoms. Most metals' empty p shells aren't projected on, so their neighbours' counts and shares take in part of that weight.", "These states are calculated without spin–orbit coupling, which would split Se 4p."], "structure": {"cell": {"a": 3.42, "c": 11.796}, "sites": [["Nb", "4f", "1/3", "2/3", 0.586], ["C", "2a", 0, 0, 0], ["Se", "2c", "1/3", "2/3", 0.25]], "relaxed_in": "r²SCAN", "starting_structure": "a calculated one from the Alexandria database"}, "values": {"filled_shells": {"Nb 4d": {"electrons_per_atom": 4.1, "centre_eV": -3.95, "lower_mark_eV": null, "upper_mark_eV": -0.9}, "C 2p": {"electrons_per_atom": 3.2, "centre_eV": -4.84, "lower_mark_eV": -6.5, "upper_mark_eV": -3.4}, "Se 4p": {"electrons_per_atom": 4.5, "centre_eV": -5.06, "lower_mark_eV": -7.1, "upper_mark_eV": -2.5}}, "states_at_the_fermi_level_per_eV_per_atom": 0.44, "mean_states_per_eV_per_atom_in_ranges_from_the_fermi_level": {"−1.5 to 0 eV": 0.29, "−0.3 to 0 eV": 0.28, "0 to 0.3 eV": 0.6, "0 to 1.5 eV": 0.72}, "shares_at_the_fermi_level_percent": {"Nb 4d": 84, "Se 4p": 7, "C 2p": 4, "the rest": 5}, "states_at_the_fermi_level_per_eV_per_atom_of_its_element": {"Nb 4d": 0.74, "C 2p": 0.078, "Se 4p": 0.12}}, "ground_state": {"method": "r²SCAN", "program": "our DFT code", "energy_above_hull_meV_per_atom": 62, "magnetic_order": "none"}, "notes_on_the_results": {"notes": ["Part of Nb 4d lies far down, among the s bands, which pull its lower mark down to −9.0 eV, so that isn't given as a value.", "Within 1.5 eV of the Fermi level the density of states, per eV and atom and averaged over about 0.1 eV, is highest (1.05) at +0.75 eV. Within 1.5 eV of the Fermi level it is lowest (0.21) at −0.30 eV."]}, "run_times": {"this_property": ["Our DFT code, r²SCAN single point with density of states (8 atoms, 432 k-points, 2,904-point k-mesh for the density of states): 41 s on 4 vCPUs (Intel Xeon)."]}}